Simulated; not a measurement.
{"material": "amorphous SiO₂/largely crystalline HfO₂ with an oxide layer of 75% Zr and 25% Ta", "family": "dipole layers between amorphous silica and largely crystalline hafnia", "design": {"dopant": "Zr", "codopant": "Ta", "share": 25}, "added_cations_1e14_per_cm2": {"Ta": 1.81, "Zr": 5.44}, "method": "Learned potentials made this structure. NEP89 quenched the two films, and PET-MAD relaxed them, and then, with every mass set to 25 u, melted the middle of the stack at 5000 K, held it at 3200 K for 4.5 ps, cooled it to 1400 K in 9 ps and then to 100 K, and relaxed it. r²SCAN at 500 eV (PAW, Γ point, dipole correction) then relaxed it for up to 12 steps, towards 0.12 eV/Å. Atoms tagged 0 stayed where the potentials put them, and those tagged 2 moved as one body. The undoped stacks' and crystalline oxides' values were calculated beforehand in the DFT code, with the same PAW files. A threshold shift is the vacuum step of a blank, which is the same stack with a layer of HfO₂, less this stack's.", "check_against_measurements": "This method missed its check: for six elements, differences between mean shifts were 0.32 V off, where 0.25 was allowed and predicting no change gives 0.44. That supports a large change's direction, and not its size. The other quantities are unchecked. No measured shift was compared for Zr.", "limits": "There is no silicon channel, gate metal or fixed charge, and the layer was put at the interface by hand. The potentials have no explicit long-range electrostatics. PET-MAD's energies favour large dipoles more than r²SCAN's do, so it probably exaggerates differences between layers. The slab's free faces can set its gap. The melt's height is fixed by an assumed volume for each oxide, which the added thickness mostly repeats.", "note": "This is one small glass. Its step scatters from glass to glass by 0.6 to 1.2 V, depending on the layer, so only the mean of many is a prediction. A state's shares are as the DFT code divides it among the atoms, and another division would give other shares.", "zero_of_the_shifts": "The blank only adds HfO₂ to HfO₂, which should shift nothing, yet its vacuum step lies 0.26 ± 0.05 V from that of the stack with no layer, for an unknown cause. So the zero of these shifts is unsure by about that much, and those from the blank were mostly more negative than the measured ones. This layer's mean shift is negative from the blank and positive from the stack with no layer, so the calculation doesn't show which way it moves a threshold.", "threshold_shift_of_all_cells_V": {"mean": -0.126, "standard_error": 0.059, "cells": 127, "mean_from_the_stack_with_no_layer": 0.139}, "r2SCAN": {"vacuum_step_hafnia_less_silica_eV": -1.392, "slab_gap_eV": 4.136, "highest_filled_state_shares": {"O": 0.94, "Si": 0.0, "Hf": 0.06, "Zr": 0.0, "Ta": 0.0}, "lowest_empty_state_shares": {"O": 0.38, "Si": 0.0, "Hf": 0.33, "Zr": 0.26, "Ta": 0.02}, "threshold_shift_V": 0.618, "largest_force_left_eV_per_angstrom": 0.118, "dopants": {"Ta": {"effective_coordination_number": 4.95, "oxygen_bond_angstrom": 1.932, "share_of_its_oxygens_on_Si": 0.36, "share_of_its_oxygens_on_Hf": 0.36}, "Zr": {"effective_coordination_number": 4.27, "oxygen_bond_angstrom": 2.01, "share_of_its_oxygens_on_Si": 0.41, "share_of_its_oxygens_on_Hf": 0.32}}, "Si_O_Si_bridges": 41, "oxygens_on_one_Si": 14, "O_O_bonds": 0}, "structure_from_the_learned_potentials": {"cell_angstrom": [10.5, 10.5, 29.0], "elements": "O O O O O O Si O O O O Si O Si O O O O O O Si Si O O O Si O O Si Si O O Si O O O Si Si O O O Si O Si O Si O O O O O Si Si Si O O Si Si O Si O Si O Si O O O Si O O O Si O O O Hf O O O Hf Hf Hf O O O Hf Hf O O O O O O O O O O O Hf O O Hf O Hf O Hf O O Hf Hf O O Hf O O Hf Hf Hf O O O O O Hf Hf Hf O O O O O O Hf O O O Hf Hf O O Hf Hf O O O O O O O O O Zr Ta O Zr O Zr O O Zr Zr O O O O Ta O O Zr", "tags": "1000110101101101010001000110101111010011010010111001100011011011001000101211222212112122121222211111122121122121211221122221211112122112111222121111111111111111111111111", "positions_angstrom": [[8.699, 6.185, 13.549], [0.661, 9.747, 8.004], [6.392, 0.08, 5.739], [7.056, 6.276, 7.629], [10.005, 1.764, 10.769], [6.471, 5.097, 9.69], [3.548, 4.322, 8.251], [10.168, 3.594, 12.495], [1.014, 5.761, 5.381], [1.415, 9.45, 10.474], [9.687, 4.208, 18.52], [2.032, 4.522, 5.68], [2.59, 7.2, 11.255], [6.996, 9.326, 9.765], [0.21, 8.219, 5.886], [8.195, 2.26, 9.214], [8.786, 9.761, 6.729], [3.343, 5.452, 9.372], [6.623, 9.384, 8.153], [3.448, 2.837, 8.898], [7.683, 5.137, 8.56], [5.291, 9.969, 12.374], [4.848, 4.446, 7.282], [6.923, 8.059, 5.804], [3.56, 4.6, 5.028], [10.35, 5.864, 9.349], [4.19, 8.892, 12.826], [0.083, 6.417, 7.793], [1.972, 9.491, 8.952], [8.781, 2.547, 7.753], [7.38, 7.793, 10.078], [3.272, 6.145, 14.497], [1.174, 8.026, 11.245], [0.635, 8.431, 12.702], [0.452, 0.403, 5.626], [2.55, 3.564, 14.024], [10.4, 6.648, 6.182], [6.131, 1.59, 6.307], [0.354, 4.377, 9.887], [6.513, 6.352, 12.023], [1.228, 3.154, 5.231], [2.146, 5.016, 14.646], [7.602, 1.926, 6.866], [0.953, 1.858, 6.192], [0.246, 7.066, 10.345], [5.069, 4.354, 5.675], [8.781, 5.72, 9.567], [5.847, 9.794, 10.85], [7.362, 1.736, 11.645], [2.431, 1.623, 6.802], [10.278, 2.245, 7.246], [0.286, 3.198, 11.062], [8.458, 1.349, 10.511], [3.51, 1.493, 7.994], [5.62, 2.829, 5.355], [5.017, 1.381, 7.46], [6.364, 6.57, 10.45], [9.92, 5.782, 14.537], [8.871, 6.285, 5.696], [3.399, 6.99, 9.855], [1.844, 2.735, 11.176], [7.275, 6.494, 6.037], [6.436, 10.01, 13.556], [7.17, 5.693, 13.321], [2.263, 4.556, 7.292], [8.531, 4.134, 7.622], [8.278, 10.29, 10.09], [10.399, 9.663, 6.559], [6.222, 5.468, 5.282], [3.064, 0.186, 8.803], [4.948, 7.263, 10.1], [7.186, 9.444, 6.618], [7.172, 8.648, 16.45], [4.155, 10.333, 23.959], [7.836, 6.237, 16.654], [3.774, 5.578, 18.634], [9.391, 2.687, 21.958], [7.651, 7.893, 23.914], [7.657, 10.336, 23.962], [5.902, 3.934, 23.542], [5.976, 2.911, 19.83], [7.654, 1.276, 22.437], [1.947, 1.869, 18.071], [0.696, 6.928, 20.345], [4.152, 2.64, 23.909], [0.614, 0.322, 18.594], [4.157, 6.521, 22.436], [9.404, 0.157, 22.148], [4.648, 8.284, 15.885], [4.151, 5.084, 23.967], [0.936, 1.099, 13.425], [2.397, 2.68, 21.957], [0.657, 5.08, 23.972], [9.399, 7.934, 21.956], [5.906, 0.158, 22.145], [7.513, 1.545, 20.263], [2.092, 4.344, 18.776], [4.066, 6.948, 20.291], [2.657, 2.771, 19.829], [7.796, 6.656, 20.305], [4.492, 2.478, 18.148], [5.906, 9.186, 23.534], [5.9, 2.684, 21.954], [5.89, 6.778, 16.329], [7.652, 5.085, 23.971], [9.166, 2.659, 19.838], [4.595, 3.404, 12.115], [0.647, 2.638, 23.912], [9.401, 3.935, 23.546], [6.142, 8.0, 19.884], [5.906, 5.405, 22.152], [4.18, 1.339, 20.213], [7.654, 6.524, 22.442], [5.084, 9.416, 19.058], [6.888, 3.59, 17.847], [2.408, 9.182, 23.535], [0.658, 6.518, 22.439], [9.477, 8.223, 19.887], [0.867, 5.63, 13.829], [2.413, 7.93, 21.95], [7.646, 2.642, 23.915], [4.161, 7.891, 23.907], [9.405, 5.408, 22.16], [2.244, 8.106, 19.801], [4.154, 1.272, 22.434], [0.693, 3.456, 17.264], [2.588, 7.041, 18.193], [10.146, 7.089, 15.508], [0.681, 1.777, 20.294], [0.662, 7.889, 23.906], [6.195, 6.07, 14.53], [2.406, 5.402, 22.149], [9.405, 9.187, 23.54], [0.575, 9.503, 20.127], [7.599, 4.082, 20.147], [0.655, 10.329, 23.965], [8.002, 5.418, 18.598], [4.219, 0.362, 18.217], [4.323, 4.126, 20.095], [2.402, 0.154, 22.146], [0.653, 1.27, 22.439], [2.403, 3.934, 23.542], [1.744, 4.715, 16.179], [5.907, 7.933, 21.95], [7.216, 4.079, 13.116], [1.929, 9.285, 15.133], [5.527, 2.472, 14.614], [9.16, 9.579, 15.22], [9.634, 1.606, 18.232], [0.387, 2.091, 15.863], [9.924, 9.281, 17.797], [9.864, 2.594, 14.267], [8.988, 8.018, 16.671], [2.757, 8.05, 8.765], [3.386, 8.102, 14.458], [9.626, 4.368, 15.305], [2.856, 2.205, 12.686], [5.925, 6.509, 18.453], [4.584, 0.952, 12.489], [7.136, 10.496, 15.319], [5.501, 3.096, 16.558], [7.74, 9.146, 19.755], [8.183, 1.571, 14.601], [2.501, 9.842, 18.461], [5.683, 0.744, 16.666], [6.063, 2.616, 12.814], [9.37, 6.964, 18.313], [4.705, 5.01, 16.807], [0.388, 9.804, 14.13]]}, "structure_after_r2SCAN": {"cell_angstrom": [10.5, 10.5, 29.0], "elements": "O O O O O O Si O O O O Si O Si O O O O O O Si Si O O O Si O O Si Si O O Si O O O Si Si O O O Si O Si O Si O O O O O Si Si Si O O Si Si O Si O Si O Si O O O Si O O O Si O O O Hf O O O Hf Hf Hf O O O Hf Hf O O O O O O O O O O O Hf O O Hf O Hf O Hf O O Hf Hf O O Hf O O Hf Hf Hf O O O O O Hf Hf Hf O O O O O O Hf O O O Hf Hf O O Hf Hf O O O O O O O O O Zr Ta O Zr O Zr O O Zr Zr O O O O Ta O O Zr", "tags": "1000110101101101010001000110101111010011010010111001100011011011001000101211222212112122121222211111122121122121211221122221211112122112111222121111111111111111111111111", "positions_angstrom": [[9.217, 6.215, 13.183], [0.661, 9.747, 8.004], [6.392, 0.08, 5.739], [7.056, 6.276, 7.629], [10.27, 1.706, 10.588], [6.513, 5.131, 9.725], [3.548, 4.322, 8.251], [10.506, 3.46, 12.424], [1.014, 5.761, 5.381], [1.433, 9.404, 10.439], [10.691, 4.235, 18.481], [2.032, 4.522, 5.68], [2.72, 7.242, 11.23], [7.181, 9.328, 9.705], [0.21, 8.219, 5.886], [8.265, 2.251, 9.237], [8.786, 9.761, 6.729], [3.423, 5.483, 9.349], [6.623, 9.384, 8.153], [3.448, 2.837, 8.898], [7.683, 5.137, 8.56], [5.755, 9.979, 12.416], [4.848, 4.446, 7.282], [6.923, 8.059, 5.804], [3.56, 4.6, 5.028], [10.412, 5.798, 9.332], [4.719, 8.824, 12.824], [0.083, 6.417, 7.793], [1.99, 9.476, 8.925], [8.781, 2.547, 7.753], [7.521, 7.782, 9.987], [3.863, 6.009, 14.3], [1.262, 7.971, 11.205], [0.754, 8.38, 12.664], [0.452, 0.403, 5.626], [2.905, 3.503, 13.88], [10.4, 6.648, 6.182], [6.131, 1.59, 6.307], [0.502, 4.325, 9.818], [6.746, 6.497, 12.04], [1.228, 3.154, 5.231], [2.638, 4.99, 14.476], [7.602, 1.926, 6.866], [0.953, 1.858, 6.192], [0.348, 6.971, 10.344], [5.069, 4.354, 5.675], [8.845, 5.626, 9.57], [6.132, 9.856, 10.837], [7.733, 1.613, 11.696], [2.431, 1.623, 6.802], [10.278, 2.245, 7.246], [0.56, 3.113, 10.958], [8.714, 1.284, 10.445], [3.51, 1.493, 7.994], [5.62, 2.829, 5.355], [5.017, 1.381, 7.46], [6.474, 6.62, 10.46], [10.402, 5.824, 14.236], [8.871, 6.285, 5.696], [3.509, 7.023, 9.826], [2.116, 2.664, 11.071], [7.275, 6.494, 6.037], [6.991, 9.976, 13.502], [7.662, 5.721, 13.12], [2.263, 4.556, 7.292], [8.531, 4.134, 7.622], [8.514, 10.249, 9.942], [10.399, 9.663, 6.559], [6.222, 5.468, 5.282], [3.064, 0.186, 8.803], [5.053, 7.305, 10.116], [7.186, 9.444, 6.618], [7.964, 8.632, 16.491], [5.202, 10.376, 23.907], [8.708, 6.273, 16.64], [4.808, 5.572, 18.661], [10.438, 2.729, 21.906], [8.698, 7.936, 23.862], [8.704, 10.378, 23.91], [6.949, 3.977, 23.49], [7.008, 2.928, 19.77], [8.7, 1.318, 22.385], [3.018, 1.783, 17.989], [1.726, 6.938, 20.279], [5.199, 2.683, 23.857], [1.613, 0.258, 18.522], [5.204, 6.563, 22.384], [10.451, 0.199, 22.096], [5.447, 8.186, 15.807], [5.198, 5.126, 23.915], [1.48, 1.024, 13.358], [3.444, 2.723, 21.904], [1.704, 5.123, 23.92], [10.446, 7.977, 21.904], [6.953, 0.2, 22.092], [8.559, 1.575, 20.201], [3.148, 4.293, 18.669], [5.085, 6.971, 20.267], [3.683, 2.758, 19.784], [8.825, 6.686, 20.242], [5.539, 2.492, 18.129], [6.953, 9.228, 23.482], [6.947, 2.726, 21.902], [6.753, 6.766, 16.314], [8.699, 5.128, 23.919], [10.198, 2.692, 19.804], [4.917, 3.338, 11.953], [1.694, 2.681, 23.86], [10.448, 3.978, 23.494], [7.147, 8.045, 19.819], [6.952, 5.447, 22.1], [5.182, 1.342, 20.172], [8.701, 6.566, 22.39], [6.036, 9.446, 19.029], [7.886, 3.634, 17.793], [3.454, 9.225, 23.482], [1.705, 6.56, 22.387], [10.491, 8.202, 19.801], [1.388, 5.622, 13.62], [3.46, 7.972, 21.898], [8.693, 2.684, 23.862], [5.208, 7.934, 23.855], [10.452, 5.451, 22.107], [3.279, 8.111, 19.742], [5.2, 1.314, 22.382], [1.674, 3.386, 17.291], [3.62, 7.017, 18.16], [10.677, 7.144, 15.206], [1.737, 1.813, 20.243], [1.709, 7.931, 23.854], [6.977, 5.965, 14.547], [3.452, 5.445, 22.097], [10.452, 9.229, 23.487], [1.563, 9.511, 20.079], [8.616, 4.107, 20.101], [1.702, 10.372, 23.913], [8.996, 5.423, 18.539], [5.141, 0.391, 18.169], [5.344, 4.118, 20.092], [3.449, 0.197, 22.094], [1.7, 1.313, 22.387], [3.45, 3.976, 23.49], [2.272, 4.782, 16.038], [6.953, 7.975, 21.898], [7.594, 4.152, 12.72], [2.562, 9.094, 15.005], [6.102, 2.695, 14.536], [9.856, 9.644, 15.237], [10.731, 1.672, 18.198], [1.141, 2.243, 15.788], [10.899, 9.283, 17.71], [10.434, 2.616, 14.281], [9.804, 8.031, 16.616], [2.83, 8.062, 8.73], [4.085, 7.954, 14.462], [9.999, 4.449, 14.998], [3.212, 2.15, 12.545], [6.868, 6.509, 18.441], [5.008, 0.929, 12.621], [7.82, 10.416, 15.244], [6.473, 3.124, 16.494], [8.757, 9.15, 19.629], [8.755, 1.615, 14.761], [3.471, 9.782, 18.39], [6.462, 0.74, 16.554], [6.43, 2.674, 12.695], [10.361, 6.961, 18.201], [5.621, 4.989, 16.809], [1.003, 9.726, 14.07]]}, "run_times": ["melt and quench of 2 cells with the learned potential PET-MAD, 64 runs (169 atoms): 3,575 to 5,745 s each on 4 vCPUs (AMD EPYC).", "r²SCAN relaxation, 128 runs (169 atoms): 101 to 1,097 s each on 16 vCPUs (AMD EPYC, Intel Xeon).", "HSE06 single point, 4 runs (169 atoms): 649 to 826 s each on 16 vCPUs (AMD EPYC, Intel Xeon)."]}